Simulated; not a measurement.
{"formula": "Mg2B", "space_group": "R3m", "property": "surface energy and work function", "of": {"face": "(0 1 -1 2)", "terminations": ["2 Mg, with Mg at 0.50 Å beneath it as cut", "B, with Mg at 0.69 Å beneath it as cut"]}, "method": {"name": "r²SCAN on a slab", "program": "dft", "known_error": "In our r²SCAN tests, work functions were 0.2 eV too low on average and up to 0.7 (37 faces of 16 crystals), and five elements' mean surface energies within 21% of measurement; compounds' are untested."}, "notes": ["The surface stress is rough: in our test on one face of a metal, it went from 0.8 to 1.9 N/m with the mesh and the thickness.", "The cut breaks 34.0 Mg–Mg (3.14 to 3.19 Å), 17.0 Mg–B (2.45 Å) and 2.8 B–B (1.81 Å) bonds per nm², for the two new faces together.", "The slab's two sides differ, so its energy and stress are their means, and any pair of numbers is in the order of the terminations.", "The slab is bare and stoichiometric. A learned potential (PET-OMat) chose its cut and starting positions, from which r²SCAN relaxed it, with its middle held. A reconstruction may have been missed, and no other thickness was tried."], "values": {"mean_surface_energy_J_per_m2": 1.14, "work_function_eV": [3.49, 3.85], "mean_tensile_surface_stress_averaged_over_directions_N_per_m": 0.9, "outer_atoms_move_out_from_slab_middle_A": [{"Mg": -0.01}, {"B": -0.42}]}, "structure": {"cell": {"a": 3.143, "c": 33.3}, "sites": [["Mg", "3a", 0, 0, 0], ["Mg", "3a", 0, 0, 0.0989], ["Mg", "3a", 0, 0, 0.2548], ["Mg", "3a", 0, 0, 0.5108], ["B", "3a", 0, 0, 0.3828], ["B", "3a", 0, 0, 0.7162]], "relaxed_in": "r²SCAN", "starting_structure": "a calculated one from the Alexandria database", "slab": {"atoms": 30, "thickness_A": 13.4, "surface_cell": {"a": 3.14, "b": 11.25, "gamma": 89.9}}}, "ground_state": {"method": "r²SCAN", "program": "dft", "energy_above_hull_meV_per_atom": 22, "magnetic_order": "none"}, "notes_on_the_results": {"notes": ["Another cut of this face gives 1.14 J/m², as the mean of its two sides.", "The remaining notes are on the crystal's structure and ground state.", "The crystal's relaxation began in space group Cm with 6 atoms in the primitive cell, and ended within 0.03 Å of the higher symmetry of space group R3m."]}, "run_times": {"this_property": ["The learned potential PET-OMat, first guess at the structure, which DFT may not use (6 atoms): 7 s on 4 vCPUs (Intel Xeon).", "The learned potential PET-OMat, screening and relaxations of candidate slabs, 3 runs (at most 112 atoms): from 49 s (1 face) to 2.3 min (12 faces) on 16 vCPUs (Intel Xeon), summing to 4.2 min.", "r²SCAN relaxation in a fixed cell, 6 runs (cell with vacuum): from 6 s (6 atoms, 144 k-points, 4 steps) to 49 s (30 atoms, 48 k-points, 5 steps) on 16 vCPUs (AMD EPYC), summing to 3.0 min.", "r²SCAN single point, 2 runs (6 atoms, 324 k-points, cell with vacuum): 18 s each on 4 vCPUs (AMD EPYC).", "r²SCAN single point, 7 runs: from 15 s (6 atoms, 1,944 k-points) to 64 s (30 atoms, 90 k-points, cell with vacuum) on 16 vCPUs (AMD EPYC), summing to 4.6 min.", "Together these used 3.2 vCPU-hours.", "These runs were for 6 cuts of its faces together."]}}